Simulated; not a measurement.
{"material": "amorphous Hf₆₁Si₃₉ oxide", "family": "amorphous high-κ oxides", "design": {"base": "Hf", "second": "Si", "second_percent": 39, "third": null, "third_percent": 0, "fourth": null, "fourth_percent": 0, "nitrogen": 0}, "nominal_atomic_percent": {"Hf": 20.33, "O": 66.67, "Si": 13.0}, "method": "One cell of this glass, which learned potentials quenched from the melt and DFT then relaxed. One cell's values scatter about the glass's. Springs kept the hot anions from pairing. So fast a quench leaves more disorder than a real glass has, and the composition may really crystallise or unmix. VASP then calculated the cells in r²SCAN+rVV10 at one k-point, without spin. A cell counts as relaxed if no force is over 0.15 eV/Å. A learned potential proposes how the ions follow a strain or a field, and directions in which it slides are pinned. That can leave one cell's modulus a fifth too high. The moduli are Voigt's averages, an upper bound. Neighbours are counted within 1.32 times the cation's usual distance to its three nearest anions, and their means are over the cations. The mean bond length averages each kind of bond's median. The formation energy is from the elements' crystals and molecules, whose runs had their own cutoff and k-meshes, with no correction. The electrons' responses are plain r²SCAN's. The spectrum is of independent electrons on a finer mesh, with the empty bands raised by HSE06's shift. Tauc's line is fitted where α is 30,000 to 200,000 per cm, and no gap is given where it ends well below the cells' lowest transitions. The index is at 633 nm, from ε∞ in a finite field, with that spectrum's dispersion.", "check_against_measurements": {"summary": "Against measurements on dense films and bulk glasses of oxides and oxynitrides, this method's mean error, and its root-mean-square error in a change, were: density 1% low and 5% (45 cases); Young's modulus 18% low and 21% (29 cases); index 1% high and 3% (34 cases); dielectric constant κ 3% low and 37% (76 cases); Tauc gap 13% low and 23% (31 cases, and 1 with no value). Over amorphous materials of all sorts, they were 1% high and 2% for 50 bond lengths, and 1% high and 13% for 53 coordination numbers. No formation energy or thermal conductivity was compared.", "properties": {"density": {"bar": "met", "least_change_taken_as_resolved": "12%"}, "Young's modulus": {"bar": "missed, with an error in a change of 21% (23% among films), against a bar of 11% and 64% for predicting no change", "least_change_taken_as_resolved": "26%"}, "refractive index": {"bar": "missed, with an error in a change of 4.1% among films, against a bar of 3.5% and 19% for predicting no change", "least_change_taken_as_resolved": "7%"}, "dielectric constant κ": {"bar": "missed, with an error in a change of 37% (45% among films), against a bar of 15% and 90% for predicting no change", "least_change_taken_as_resolved": "57%"}, "Tauc gap": {"bar": "missed, with an error in a change of 23%, against a bar of 9% and 39% for predicting no change", "least_change_taken_as_resolved": "26%"}, "mean bond length": {"bar": "missed, with an error in a change of 2.7% among films, against a bar of 2% and 22% for predicting no change", "least_change_taken_as_resolved": "4%"}, "mean coordination number": {"bar": "missed, with an error in a change of 13% (15% among films), against a bar of 10% and 69% for predicting no change", "least_change_taken_as_resolved": "17%"}}}, "atoms_in_the_cell": {"Hf": 20, "O": 66, "Si": 13}, "density_g_per_cm3": 6.397, "youngs_modulus_gpa": 106.303, "mean_coordination": 5.182, "mean_bond_length_angstrom": 1.935, "formation_energy_ev_per_atom": -3.39, "static_dielectric_constant": 10.493, "refractive_index": 1.838, "tauc_gap_ev": 6.219, "bulk_modulus_gpa": 88.429, "shear_modulus_gpa": 40.897, "electronic_dielectric_constant": 3.303, "hse06_gap_between_levels_at_gamma_ev": 5.996, "failures": [], "structure_from_the_learned_potential": {"cubic_cell_side_angstrom": 10.932, "positions_angstrom": {"Hf": [[1.206, 3.975, 2.821], [4.507, 1.11, 2.315], [5.849, 5.609, 7.123], [5.979, 9.365, 7.717], [6.329, 2.333, 7.468], [2.514, 1.516, 7.868], [9.76, 7.976, 8.675], [0.566, 5.047, 10.512], [8.994, 10.779, 6.271], [3.828, 3.298, 5.339], [5.071, 6.4, 3.349], [8.455, 4.412, 9.463], [0.669, 4.247, 7.163], [2.509, 6.616, 5.273], [10.693, 1.697, 10.467], [7.711, 7.85, 5.34], [2.884, 7.47, 1.393], [6.99, 2.465, 0.553], [8.673, 5.241, 1.809], [10.478, 8.371, 3.409]], "O": [[9.61, 5.447, 0.011], [3.955, 4.344, 10.346], [9.155, 8.801, 10.43], [9.36, 7.71, 1.881], [7.171, 9.75, 6.097], [6.54, 8.635, 9.466], [1.597, 8.753, 8.136], [0.435, 3.254, 0.476], [5.843, 3.7, 5.924], [4.091, 9.088, 7.497], [7.337, 7.062, 0.429], [1.27, 8.777, 2.064], [7.721, 3.208, 4.372], [4.324, 5.701, 1.54], [2.299, 4.592, 4.411], [3.09, 6.624, 9.151], [0.37, 0.166, 0.683], [7.887, 1.373, 6.836], [2.264, 10.886, 6.814], [3.54, 1.153, 9.557], [8.751, 2.343, 10.177], [7.071, 5.735, 5.4], [9.504, 9.727, 7.827], [3.125, 7.077, 3.372], [7.015, 5.345, 2.984], [4.367, 1.97, 6.929], [2.016, 2.939, 6.487], [2.357, 8.567, 5.599], [0.71, 1.696, 8.792], [9.262, 9.279, 4.709], [7.228, 4.166, 7.909], [2.778, 3.485, 1.712], [9.544, 7.17, 6.647], [6.403, 8.055, 3.746], [6.557, 7.523, 6.989], [7.346, 9.386, 1.59], [5.06, 4.405, 3.882], [0.487, 7.059, 9.529], [1.673, 5.945, 0.969], [8.617, 3.092, 1.916], [10.31, 4.337, 8.735], [6.803, 1.531, 2.448], [8.268, 6.594, 8.998], [5.301, 10.394, 3.033], [5.162, 3.05, 1.336], [3.96, 1.913, 4.018], [4.108, 4.651, 7.651], [2.496, 8.552, 10.668], [10.45, 4.984, 2.618], [5.978, 2.461, 9.559], [4.898, 8.106, 1.766], [0.593, 2.244, 3.498], [7.319, 4.409, 0.21], [0.316, 10.573, 3.26], [4.488, 6.323, 5.503], [1.493, 5.953, 6.862], [1.864, 4.357, 8.992], [5.844, 0.295, 8.511], [10.29, 4.73, 5.706], [10.681, 0.745, 5.635], [9.096, 6.771, 4.198], [5.563, 0.68, 0.347], [9.108, 1.085, 3.69], [2.744, 0.171, 1.926], [5.768, 6.095, 9.165], [0.487, 7.002, 4.581]], "Si": [[5.115, 1.048, 9.777], [2.589, 9.34, 6.956], [1.287, 10.446, 1.859], [6.647, 4.426, 4.464], [6.855, 7.085, 9.764], [3.365, 5.029, 9.023], [10.711, 1.001, 4.064], [8.323, 8.349, 0.793], [1.978, 7.781, 9.371], [4.047, 4.184, 1.016], [5.988, 9.089, 2.467], [10.134, 6.283, 5.382], [8.072, 2.201, 3.178]]}}, "structure_relaxed_by_dft": {"cubic_cell_side_angstrom": 10.901, "positions_angstrom": {"Hf": [[1.209, 3.972, 2.757], [4.49, 1.123, 2.305], [5.838, 5.589, 7.107], [5.942, 9.341, 7.683], [6.312, 2.328, 7.45], [2.517, 1.536, 7.846], [9.753, 7.953, 8.635], [0.559, 5.043, 10.482], [8.976, 10.757, 6.238], [3.808, 3.304, 5.315], [5.065, 6.388, 3.356], [8.416, 4.422, 9.452], [0.646, 4.205, 7.155], [2.483, 6.587, 5.254], [10.664, 1.704, 10.44], [7.701, 7.836, 5.334], [2.896, 7.428, 1.393], [6.989, 2.442, 0.555], [8.647, 5.253, 1.811], [10.473, 8.35, 3.398]], "O": [[9.578, 5.446, 0.02], [3.962, 4.32, 10.314], [9.128, 8.779, 10.381], [9.343, 7.706, 1.874], [7.152, 9.733, 6.081], [6.485, 8.626, 9.448], [1.556, 8.716, 8.111], [0.441, 3.249, 0.501], [5.83, 3.691, 5.904], [4.051, 9.052, 7.464], [7.318, 7.047, 0.436], [1.267, 8.733, 2.052], [7.708, 3.198, 4.363], [4.307, 5.679, 1.544], [2.292, 4.592, 4.361], [3.083, 6.604, 9.128], [0.355, 0.152, 0.666], [7.879, 1.391, 6.813], [2.23, 10.866, 6.814], [3.525, 1.165, 9.543], [8.734, 2.341, 10.147], [7.056, 5.726, 5.386], [9.479, 9.699, 7.795], [3.115, 7.077, 3.367], [6.984, 5.332, 2.976], [4.352, 1.973, 6.913], [2.015, 2.942, 6.448], [2.3, 8.547, 5.567], [0.694, 1.77, 8.75], [9.254, 9.249, 4.708], [7.206, 4.158, 7.887], [2.806, 3.41, 1.699], [9.504, 7.131, 6.619], [6.396, 8.039, 3.736], [6.53, 7.506, 6.976], [7.328, 9.379, 1.583], [5.039, 4.39, 3.867], [0.49, 7.027, 9.535], [1.677, 5.876, 1.014], [8.608, 3.084, 1.913], [10.272, 4.354, 8.728], [6.791, 1.51, 2.451], [8.24, 6.592, 8.972], [5.269, 10.37, 3.038], [5.186, 3.045, 1.347], [3.951, 1.9, 4.02], [4.1, 4.627, 7.623], [2.498, 8.536, 10.647], [10.419, 4.983, 2.614], [5.972, 2.456, 9.542], [4.898, 8.075, 1.757], [0.604, 2.245, 3.466], [7.294, 4.399, 0.224], [0.321, 10.532, 3.244], [4.465, 6.293, 5.493], [1.471, 5.918, 6.848], [1.859, 4.335, 8.971], [5.825, 0.302, 8.478], [10.243, 4.684, 5.692], [10.679, 0.75, 5.624], [9.061, 6.743, 4.162], [5.554, 0.666, 0.355], [9.097, 1.07, 3.685], [2.737, 0.167, 1.905], [5.749, 6.068, 9.148], [0.48, 6.956, 4.562]], "Si": [[5.102, 1.043, 9.757], [2.548, 9.315, 6.927], [1.285, 10.402, 1.838], [6.63, 4.41, 4.452], [6.823, 7.08, 9.741], [3.361, 5.007, 8.998], [10.706, 1.0, 4.05], [8.304, 8.341, 0.787], [1.973, 7.762, 9.353], [4.054, 4.156, 1.013], [5.974, 9.075, 2.466], [10.089, 6.235, 5.348], [8.062, 2.189, 3.171]]}}, "run_times": ["melt and quench on the learned potential PET-MAD-S 1.6, 2 runs (99 atoms): 3,800 to 9,835 s each on 4 vCPUs (AMD EPYC, Intel Xeon).", "r²SCAN+rVV10 relaxation in VASP, 6 runs (99 to 102 atoms): 324 to 2,358 s each on 16 vCPUs (AMD EPYC, Intel Xeon).", "r²SCAN response to a field in VASP, 4 runs (99 to 102 atoms): 1,042 to 1,713 s each on 16 vCPUs (AMD EPYC, Intel Xeon).", "r²SCAN+rVV10 force constants in VASP, 4 runs (99 to 102 atoms): 445 to 815 s each on 16 vCPUs (AMD EPYC, Intel Xeon).", "r²SCAN+rVV10 elastic constants in VASP, 6 runs (99 to 102 atoms): 657 to 1,406 s each on 16 vCPUs (AMD EPYC).", "HSE06 levels in VASP, 4 runs (99 to 102 atoms): 123 to 434 s each on 16 vCPUs (AMD EPYC, Intel Xeon).", "r²SCAN optical spectrum in VASP, 4 runs (99 to 102 atoms): 471 to 1,038 s each on 16 vCPUs (AMD EPYC, Intel Xeon).", "melt and quench on the learned potential PET-MAD-S 1.6 (with VASP's single points, to correct its pressure), 4 runs (99 to 102 atoms): 5,094 to 5,209 s each on 4 vCPUs (AMD EPYC)."]}